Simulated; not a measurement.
{"formula": "SnGeSiO6", "space_group": "P312", "property": "Bader charges", "method": {"name": "r²SCAN, with Bader's analysis of the density", "program": "our DFT code", "known_error": "In our tests on over 100 crystals, our DFT code's and VASP's mean charges of an element differed by 0.01 e in the median, and by about 0.3 e at most, in perchlorates, where our DFT code's match a calculation with all the electrons."}, "notes": ["A Bader charge is not an oxidation state: in a salt it's usually smaller, and in an alloy it also counts how the atoms share the space.", "Our own script averages the atoms' charges, and gives any maximum of the density on a bond between two like atoms of a non-metal or metalloid to those atoms.", "The values leave out spin–orbit coupling.", "The remaining notes are on the crystal's structure and ground state.", "The gap in r²SCAN is typically 20 to 30% too narrow, by our tests."], "values": {"mean_charges_e": {"Sn": 2.66, "Ge": 2.59, "Si": 3.33, "O": -1.43}, "mean_basin_volumes_Å3": {"Sn": 9.9, "Ge": 5.8, "Si": 2.5, "O": 11.4}}, "structure": {"cell": {"a": 4.762, "c": 4.398}, "sites": [["Sn", "1a", 0, 0, 0], ["Ge", "1d", "1/3", "2/3", 0.5], ["Si", "1f", "2/3", "1/3", 0.5], ["O", "6l", 0.3647, 0.0139, 0.7259]], "relaxed_in": "r²SCAN", "starting_structure": "a calculated one from the Alexandria database"}, "ground_state": {"method": "r²SCAN", "program": "our DFT code", "energy_above_hull_meV_per_atom": 63, "magnetic_order": "none"}, "run_times": {"this_property": ["Our DFT code, r²SCAN single point with Bader charges (9 atoms, 576 k-points): 26 s on 4 vCPUs (AMD EPYC)."]}}